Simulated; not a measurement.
{"formula": "KVNiAs2", "space_group": "I-4m2", "property": "electric field gradients and quadrupole couplings", "method": {"name": "r²SCAN", "program": "our DFT code", "known_error": "In our tests on 74 crystals, none a known magnet or with a U, 83 quadrupole couplings lay typically 10% from the measured ones, but small ones can be far off, and in four salts with nearly degenerate d orbitals Fe's Mössbauer splittings were mostly 1.6 to 3 times too large."}, "notes": ["The gradients are for atoms at rest. Vzz is the tensor's principal value of largest size. A coupling is the size of eQVzz/h, for the isotope's tabulated quadrupole moment Q (Stone, IAEA, INDC(NDS)-0833, 2021).", "The gradient at Ni is less sure than the known error says. In our repeats of gradients over 0.3 × 10²¹ V/m² that passed our other checks, our DFT code's and VASP's sizes differed by over a quarter at 17 of 48 sites of Ni and 12 of 44 of Ir, against 4% of all others.", "The gradients are those of the magnetic state, whose order, uneven filling of the orbitals or slight distortion can give a site a gradient or an asymmetry that the structure's symmetry forbids. Where it makes a site's atoms differ, the largest is given. An NQR line leaves out the hyperfine field of that order, which would split it.", "The remaining notes are on the crystal's structure and ground state.", "r²SCAN can choose the wrong magnetic order, or give one to a crystal that really has none."], "caution": "The crystal's structure or ground state is in some doubt; see the notes after the results.", "structure": {"cell": {"a": 3.877, "c": 13.96}, "sites": [["K", "2a", 0, 0, 0], ["V", "2c", 0, 0.5, 0.25], ["Ni", "2d", 0, 0.5, 0.75], ["As", "4e", 0, 0, 0.3501]], "relaxed_in": "r²SCAN", "starting_structure": "a guess, made by putting other elements into another crystal's structure, and relaxing or resizing it with learned potentials"}, "values": {"sites": {"K": {"Vzz_1e21_V_per_m2": -1.25, "asymmetry": 0.0, "isotope": "39K", "quadrupole_coupling_size_MHz": 1.83, "highest_NQR_line_MHz": 0.914}, "V": {"Vzz_1e21_V_per_m2": 4.38, "asymmetry": 0.0, "isotope": "51V", "quadrupole_coupling_size_MHz": 5.5, "highest_NQR_line_MHz": 1.18}, "Ni": {"Vzz_1e21_V_per_m2": 2.85, "asymmetry": 0.0, "isotope": "61Ni", "quadrupole_coupling_size_MHz": 11.2, "highest_NQR_line_MHz": 5.59}, "As": {"Vzz_1e21_V_per_m2": 10.5, "asymmetry": 0.29, "Vzz_axis": "at right angles to c", "isotope": "75As", "quadrupole_coupling_size_MHz": 79.0, "highest_NQR_line_MHz": 40.0}}}, "ground_state": {"method": "r²SCAN", "program": "our DFT code", "energy_above_hull_meV_per_atom": 0, "magnetic_order": "antiferromagnetic"}, "notes_on_the_results": {"notes": ["By Löwdin's projections, As's p orbital along the axis of Vzz holds 1.28 electrons, and the two across it 1.37 each on average. These counts move charge from anions to cations, so they compare only between sites with like neighbours, and to about 0.03 electron. In our tests an imbalance of under 0.2 electron followed the gradient poorly.", "The remaining notes are on the crystal's structure and ground state.", "Calculated moments can open a gap as narrow as this crystal's in one that is really a metal, as r²SCAN's do in TaSe₂, though a real gap may also be wider."]}, "run_times": {"this_property": ["Our DFT code, r²SCAN single point with electric field gradients (10 atoms, 512 k-points, spin-polarised): 47 s on 16 vCPUs (Intel Xeon).", "Our DFT code, r²SCAN single point (10 atoms, 512 k-points, spin-polarised): 87 s on 16 vCPUs (Intel Xeon).", "Together these used 36 vCPU-minutes."]}}